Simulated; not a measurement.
{"formula": "LiSbSeS", "space_group": "Cc", "property": "electric field gradients and quadrupole couplings", "method": {"name": "r²SCAN", "program": "dft", "known_error": "In our tests on 74 crystals, 83 quadrupole couplings of various elements lay typically 10% from the measured ones, and within 25% four times in five, though small ones can be far off."}, "notes": ["The gradients are for atoms at rest. Vzz is the tensor's principal value of largest size. A coupling is the size of eQVzz/h, for the isotope's tabulated quadrupole moment Q (Stone, IAEA, INDC(NDS)-0833, 2021).", "Spin–orbit coupling is left out, which can move the gradients at and beside Sb. In our tests it moved some heavy elements' by next to nothing, and Bi's in Bi₂Se₃ by over half.", "The remaining notes are on the crystal's structure and ground state.", "The ground state's two gaps alone don't show whether spin–orbit coupling has inverted the bands.", "With spin–orbit coupling a gap in r²SCAN is usually too narrow, unless the bands are inverted, so it needn't be nearer the real one than the gap without."], "caution": "The crystal's structure or ground state is in some doubt; see the notes after the results.", "structure": {"cell": {"a": 12.612, "b": 5.676, "c": 5.738, "beta": 114.49}, "sites": [["Li", "4a", 0, 0.2402, 0], ["Sb", "4a", 0.2214, 0.2491, 0.7303], ["Se", "4a", 0.2584, 0.2502, 0.2993], ["S", "4a", 0.0151, 0.2473, 0.555]], "relaxed_in": "r²SCAN", "starting_structure": "a calculated one, made by putting other elements into a structure from the Materials Project or the Crystallography Open Database and relaxing it with the learned potential PET-OMat"}, "values": {"sites": {"Li": {"Vzz_1e21_V_per_m2": 0.05, "asymmetry": 0.33, "isotope": "7Li", "quadrupole_coupling_size_MHz": 0.049, "highest_NQR_line_MHz": 0.025}, "Sb": {"Vzz_1e21_V_per_m2": -23.6, "asymmetry": 0.13, "Vzz_axis": "at 14° to its shortest bond (to S)", "isotope": "121Sb", "quadrupole_coupling_size_MHz": 310, "highest_NQR_line_MHz": 92.7}, "Se": {"Vzz_1e21_V_per_m2": -28.5, "asymmetry": 0.09}, "S": {"Vzz_1e21_V_per_m2": 13.9, "asymmetry": 0.02, "isotope": "33S", "quadrupole_coupling_size_MHz": 23.4, "highest_NQR_line_MHz": 11.7}}}, "ground_state": {"method": "r²SCAN", "program": "dft", "energy_above_hull_meV_per_atom": 33, "magnetic_order": "none"}, "notes_on_the_results": {"notes": ["Among the atoms of Sb, Vzz lies along 2 different directions.", "By Löwdin's projections, Sb's p orbital along the axis of Vzz holds 0.89 electrons, and the two across it 0.82 each on average. These counts move charge from anions to cations, so they compare only between sites with like neighbours, and to about 0.03 electron. In our tests an imbalance of under 0.2 electron followed the gradient poorly.", "The remaining notes are on the crystal's structure and ground state.", "In r²SCAN, a gap as narrow as this crystal's is often half the real one, or less."]}, "run_times": {"this_property": ["r²SCAN single point with electric field gradients (8 atoms, 240 k-points): 40 s on 4 vCPUs (Intel Xeon).", "r²SCAN single point (8 atoms, 240 k-points): 44 s on 4 vCPUs (Intel Xeon).", "Together these used 5.6 vCPU-minutes."]}}